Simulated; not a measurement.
{"formula": "C5H12ClNO2", "space_group": "P2_1", "property": "electric field gradients and quadrupole couplings", "method": {"name": "r²SCAN+rVV10", "program": "dft", "known_error": "In our tests on 74 crystals, 83 quadrupole couplings of various elements lay typically 10% from the measured ones, and within 25% four times in five, though small ones can be far off."}, "notes": ["The gradients are for atoms at rest. Vzz is the tensor's principal value of largest size. A coupling is the size of eQVzz/h, for the isotope's tabulated quadrupole moment Q (Stone, IAEA, INDC(NDS)-0833, 2021). A site's number counts its element's sites in the structure's order.", "Our tests had no ²H, and no ¹⁴N in a molecule. Where water or a CH₃, NH₃ or NH₄ group turns, a measured coupling is an average, and can be far smaller.", "The remaining notes are on the crystal's structure and ground state.", "In a crystal of molecules, the gap in r²SCAN+rVV10 was typically 35 to 45% narrower than by G₀W₀ in our tests."], "structure": {"cell": {"a": 5.396, "b": 7.031, "c": 9.708, "beta": 92.97}, "sites": [["C", "2a", 0.0794, 0, 0.3307], ["C", "2a", 0.0912, 0.7466, 0.083], ["C", "2a", 0.2912, 0.8636, 0.3109], ["C", "2a", 0.3291, 0.8158, 0.1586], ["C", "2a", 0.4425, 0.9828, 0.084], ["H", "2a", -0.0167, 0.1176, 0.8719], ["H", "2a", 0.0152, 0.7586, 0.6971], ["H", "2a", 0.0534, 0.3556, 0.9171], ["H", "2a", 0.0649, 0.6327, 0.3663], ["H", "2a", 0.1269, 0.7166, -0.0244], ["H", "2a", 0.2469, 0.7218, 0.4942], ["H", "2a", 0.3088, 0.0973, 0.0654], ["H", "2a", 0.3742, 0.5871, 0.3742], ["H", "2a", 0.4628, 0.9245, 0.356], ["H", "2a", 0.5033, 0.9346, -0.0158], ["H", "2a", 0.3991, 0.5415, 0.8558], ["H", "2a", 0.4657, 0.7004, 0.1626], ["O", "2a", 0.1318, 0.1739, 0.2908], ["O", "2a", 0.1169, 0.451, 0.624], ["N", "2a", 0.2394, 0.6885, 0.3905], ["Cl", "2a", 0.2803, 0.9441, 0.6648]], "relaxed_in": "r²SCAN+rVV10", "starting_structure": "a measured one from the Crystallography Open Database"}, "values": {"sites": {"C1": {"Vzz_1e21_V_per_m2": 3.74, "asymmetry": 0.79}, "C2": {"Vzz_1e21_V_per_m2": 0.59, "asymmetry": 0.21}, "C3": {"Vzz_1e21_V_per_m2": 3.61, "asymmetry": 0.33}, "C4": {"Vzz_1e21_V_per_m2": 1.37, "asymmetry": 0.58}, "C5": {"Vzz_1e21_V_per_m2": 0.84, "asymmetry": 0.16}, "H1": {"Vzz_1e21_V_per_m2": 2.74, "asymmetry": 0.04, "isotope": "2H", "quadrupole_coupling_size_MHz": 0.189, "highest_NQR_line_MHz": 0.144}, "H2": {"Vzz_1e21_V_per_m2": 2.75, "asymmetry": 0.12, "isotope": "2H", "quadrupole_coupling_size_MHz": 0.19, "highest_NQR_line_MHz": 0.148}, "H3": {"Vzz_1e21_V_per_m2": 2.78, "asymmetry": 0.04, "isotope": "2H", "quadrupole_coupling_size_MHz": 0.192, "highest_NQR_line_MHz": 0.146}, "H4": {"Vzz_1e21_V_per_m2": 2.73, "asymmetry": 0.03, "isotope": "2H", "quadrupole_coupling_size_MHz": 0.188, "highest_NQR_line_MHz": 0.143}, "H5": {"Vzz_1e21_V_per_m2": 2.82, "asymmetry": 0.03, "isotope": "2H", "quadrupole_coupling_size_MHz": 0.195, "highest_NQR_line_MHz": 0.147}, "H6": {"Vzz_1e21_V_per_m2": 2.82, "asymmetry": 0.01, "isotope": "2H", "quadrupole_coupling_size_MHz": 0.195, "highest_NQR_line_MHz": 0.146}, "H7": {"Vzz_1e21_V_per_m2": 2.82, "asymmetry": 0.04, "isotope": "2H", "quadrupole_coupling_size_MHz": 0.195, "highest_NQR_line_MHz": 0.148}, "H8": {"Vzz_1e21_V_per_m2": 2.68, "asymmetry": 0.03, "isotope": "2H", "quadrupole_coupling_size_MHz": 0.185, "highest_NQR_line_MHz": 0.14}, "H9": {"Vzz_1e21_V_per_m2": 2.57, "asymmetry": 0.07, "isotope": "2H", "quadrupole_coupling_size_MHz": 0.178, "highest_NQR_line_MHz": 0.136}, "H10": {"Vzz_1e21_V_per_m2": 2.77, "asymmetry": 0.04, "isotope": "2H", "quadrupole_coupling_size_MHz": 0.191, "highest_NQR_line_MHz": 0.145}, "H11": {"Vzz_1e21_V_per_m2": 2.8, "asymmetry": 0.04, "isotope": "2H", "quadrupole_coupling_size_MHz": 0.193, "highest_NQR_line_MHz": 0.147}, "H12": {"Vzz_1e21_V_per_m2": 2.59, "asymmetry": 0.03, "isotope": "2H", "quadrupole_coupling_size_MHz": 0.179, "highest_NQR_line_MHz": 0.136}, "O1": {"Vzz_1e21_V_per_m2": 12.7, "asymmetry": 0.23, "isotope": "17O", "quadrupole_coupling_size_MHz": 7.86, "highest_NQR_line_MHz": 2.33}, "O2": {"Vzz_1e21_V_per_m2": -14.4, "asymmetry": 0.09, "isotope": "17O", "quadrupole_coupling_size_MHz": 8.89, "highest_NQR_line_MHz": 2.66}, "N": {"Vzz_1e21_V_per_m2": 2.01, "asymmetry": 0.08, "isotope": "14N", "quadrupole_coupling_size_MHz": 0.994, "highest_NQR_line_MHz": 0.765}, "Cl": {"Vzz_1e21_V_per_m2": 4.06, "asymmetry": 0.62, "Vzz_axis": "towards a neighbouring H", "isotope": "35Cl", "quadrupole_coupling_size_MHz": 8.03, "highest_NQR_line_MHz": 4.26}}}, "ground_state": {"method": "r²SCAN+rVV10", "program": "dft", "energy_above_hull_meV_per_atom": 97, "magnetic_order": "none"}, "notes_on_the_results": {"notes": ["By Löwdin's projections, Cl's p orbital along the axis of Vzz holds 1.82 electrons, and the two across it 1.92 each on average. These counts move charge from anions to cations, so they compare only between sites with like neighbours, and to about 0.03 electron. In our tests an imbalance of under 0.2 electron followed the gradient poorly.", "The remaining notes are on the crystal's structure and ground state.", "Its volume ends 8% smaller and its cell's c ends 7% shorter than in the measured structure from which it began. The calculation leaves out thermal and zero-point expansion."]}, "run_times": {"this_property": ["r²SCAN+rVV10 single point with electric field gradients (42 atoms, 112 k-points): 16 s on 16 vCPUs (Intel Xeon).", "r²SCAN+rVV10 single point (42 atoms, 112 k-points): 37 s on 16 vCPUs (Intel Xeon).", "Together these used 14 vCPU-minutes."]}}